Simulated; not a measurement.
{"formula": "ZnInGaTe2S2", "space_group": "C2", "property": "spin–orbit splittings at the band edges", "method": {"name": "r²SCAN with spin–orbit coupling", "program": "dft", "known_error": "In our tests on 11 semiconductors with no atom heavier than tellurium, r²SCAN's split-off energies were typically 5% under the measured ones (in Carrier and Wei, arXiv:cond-mat/0403409), while its gaps are usually too narrow, and its spin splittings have had only one test against measurement (Sakano et al., arXiv:1205.3005)."}, "notes": ["The bands, and so the gap, were made self-consistent with spin–orbit coupling, with no atom moved.", "Coordinates of k are in the reciprocal axes of the conventional cell.", "The remaining notes are on the crystal's structure and ground state.", "The gap in r²SCAN+rVV10 is typically 20 to 30% too narrow, by our tests."], "caution": "Some of these results are doubtful; see the notes after them.", "values": {"r²SCAN_gap_without_the_coupling_eV": 1.37, "r²SCAN_gap_with_the_coupling_eV": 1.28, "valence_top_at": "near k = (0, 0, 0.02)", "conduction_bottom_at": "zone-boundary point k = (1, 0, −0.5)", "valence_spin_splitting_meV": 15, "valence_spin_splitting_coefficient_α_eV_Å": 0.26, "conduction_spin_splitting_meV": 0, "conduction_spin_splitting_coefficient_α_eV_Å": 0.18}, "structure": {"cell": {"a": 8.082, "b": 10.972, "c": 5.886, "beta": 133.28}, "sites": [["Zn", "2a", 0, 0, 0], ["In", "2a", 0, 0.5076, 0], ["Ga", "2b", 0, 0.7772, 0.5], ["Te", "4c", 0.2146, 0.1536, 0.4738], ["S", "4c", 0.2259, 0.8799, 0.9693]], "relaxed_in": "r²SCAN+rVV10", "starting_structure": "a calculated one from the Open Quantum Materials Database"}, "ground_state": {"method": "r²SCAN+rVV10", "program": "dft", "energy_above_hull_meV_per_atom": 62, "magnetic_order": "none"}, "notes_on_the_results": {"notes": ["Without the coupling, the valence edge at Γ has three levels within 542 meV. With it, the second pair of levels there lies 411 meV lower than the first, and the third 845 meV lower. The closest fit to one threefold level has a split-off energy of 523 meV. That doesn't count as a value, since levels so far apart may be unrelated, and fit by chance.", "Without the coupling, the conduction edge isn't a threefold level that lies clear of the other bands, so it gets no split-off energy.", "Spins at the valence edge: the band's two branches lie 15 meV apart. The edge lies 0.031 Å⁻¹ from Γ, where time reversal makes them meet, and 2.2 meV higher than the band there. Near Γ they part by 2αk, with a linear coefficient α of 0.26 eV Å roughly along [1 0 2] and next to nothing across it. The spins keep mostly to one axis, roughly along [3 0 1]. Their component along it makes up 97% of their squared length, with each direction of k weighted by its splitting squared. Rashba's pattern makes up 62% of the spins' squared length, with the same weights.", "Spins at the conduction edge: the band's two branches lie within 1 meV of each other. Near the zone-boundary point k = (1, 0, −0.5) they part by 2αk, with a linear coefficient α of 0.18 eV Å roughly along [2 0 3] and next to nothing across it. The spins keep mostly to one axis, along [3 0 −1]. Their component along it makes up 97% of their squared length, with each direction of k weighted by its splitting squared. Rashba's pattern makes up 32% of the spins' squared length, with the same weights."]}, "run_times": {"this_property": ["r²SCAN single point, 2 runs (7 atoms): 10 s (60 k-points) and 19 s (200 k-points) on 4 vCPUs (AMD EPYC).", "r²SCAN single point with band energies, 2 runs (7 atoms, 60 k-points): 10 s (bands at 10 k-points) and 23 s (bands at 104 k-points) on 4 vCPUs (AMD EPYC).", "r²SCAN+SOC single point with band energies (7 atoms, 60 k-points, with a search for the band edges over many further k-points): 23 s on 16 vCPUs (AMD EPYC).", "Together these used 10 vCPU-minutes."]}}